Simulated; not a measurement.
{"formula": "Xe", "space_group": "P6_3/mmc", "property": "spin–orbit splittings at the band edges", "method": {"name": "r²SCAN with spin–orbit coupling", "program": "dft", "known_error": "In our tests on 11 semiconductors with no atom heavier than tellurium, r²SCAN's split-off energies were typically 5% under the measured ones (in Carrier and Wei, arXiv:cond-mat/0403409), while its gaps are usually too narrow, and its spin splittings have had only one test against measurement (Sakano et al., arXiv:1205.3005)."}, "notes": ["The bands, and so the gap, were made self-consistent with spin–orbit coupling, with no atom moved.", "The crystal has an inversion, which with time reversal keeps every level twofold, so no band's spins are split.", "The remaining notes are on the crystal's structure and ground state.", "In a crystal of molecules, the gap in r²SCAN+rVV10 was typically 35 to 45% narrower than by G₀W₀ in our tests.", "With spin–orbit coupling a gap in r²SCAN+rVV10 is usually too narrow, so it needn't be nearer the real one than the gap without."], "caution": "Some of these results are doubtful; see the notes after them.", "values": {"r²SCAN_gap_without_the_coupling_eV": 6.96, "r²SCAN_gap_with_the_coupling_eV": 6.53, "valence_top_at": "Γ", "conduction_bottom_at": "Γ", "valence_spin_splitting_meV": 0, "valence_spin_splitting_coefficient_α_eV_Å": 0, "conduction_spin_splitting_meV": 0, "conduction_spin_splitting_coefficient_α_eV_Å": 0}, "measured": ["Measured on Xe (Fm-3m): band gap 9.28 eV (experimental value quoted from Haensel et al.).", "Measured on Xe (fcc, Fm-3m): band gap 9.3 eV.", "Measured on Xe (Fm-3m): optical gap 8.36 eV (n=1 exciton in VUV absorption)."], "structure": {"cell": {"a": 4.326, "c": 7.063}, "sites": [["Xe", "2c", "1/3", "2/3", 0.25]], "relaxed_in": "r²SCAN+rVV10", "starting_structure": "a calculated one from the Materials Project"}, "ground_state": {"method": "r²SCAN+rVV10", "program": "dft", "energy_above_hull_meV_per_atom": 0, "magnetic_order": "none"}, "notes_on_the_results": {"notes": ["Without the coupling, the valence edge at Γ has three levels within 2.5 meV. With it, the second pair of levels there lies 1.9 meV lower than the first, and the third 231 meV lower. The closest fit to one threefold level has a split-off energy of 230 meV. That doesn't count as a value, since without the coupling another level lies only 214 meV beyond them, and may be among those pairs.", "Without the coupling, the conduction edge isn't a threefold level that lies clear of the other bands, so it gets no split-off energy."]}, "run_times": {"this_property": ["r²SCAN single point, 2 runs (2 atoms): 5 s (108 k-points) and 5 s (486 k-points) on 4 vCPUs (AMD EPYC).", "r²SCAN single point with band energies, 2 runs (2 atoms, 108 k-points): 4 s (bands at 3 k-points) and 6 s (bands at 64 k-points) on 4 vCPUs (AMD EPYC).", "r²SCAN+SOC single point with band energies (2 atoms, 108 k-points, with a search for the band edges over many further k-points): 11 s on 4 vCPUs (AMD EPYC).", "Together these used 2.1 vCPU-minutes."]}}